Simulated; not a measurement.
{"property": "formation energy and charge levels of a defect in a 2D semiconductor or insulator", "host": "monolayer ZrS₂ (1T)", "formula": "ZrS2", "defect": "Y on a site of Zr", "symbol": "Y_Zr", "series": ["Atoms on a site of Zr, in monolayer ZrS₂, with what is put in changing", "Monolayers with Y on the site of a cation, with the host changing"], "method": "Plane-wave PAW DFT in our DFT code, on a free-standing monolayer that repeats only in its plane, with no symmetry and no vibrations. r²SCAN+rVV10 made 61 rough relaxations in a cell of 36 sites at one k-point, from different sites, remade bonds, random moves and net spins, and from the lowest neutral shapes among 120 relaxations in a learned potential. The search had no starts from the learned potential PET-MAD. In 3,051 other cases its starts gave a neutral form over 0.1 eV (4% of a typical gap) below the other first starts' in 1.0%, and such a form of another defect in 2.4%. That test covered only neutral states. r²SCAN+rVV10 relaxed the lowest few at each charge in the main cell of 108 sites at Γ, and HSE06, which has no dispersion here, relaxed the lowest few of those, and each charge's shape at the next. r²SCAN+rVV10 also tried HSE06's lowest. rev-vdW-DF2 relaxed only r²SCAN+rVV10's lowest, or failing that HSE06's. Each of these three functionals has its own lattice, which is held. Forces were brought under 0.025 eV/Å. The charges from −2 to +2 were tried. The screened hybrid is a single point on HSE06's structure. It is r²SCAN with a share of exact exchange that follows the sheet's calculated screening, from 9% at short range to 100% at long range. Spin–orbit coupling is only in the values that name it, which are single points with any moment along the normal. Each listed charge's lowest state in the main cell was tested by our DFT code's search for lower electronic states. A charged cell is corrected to a lone defect by our own form of the dielectric-slab correction (after Komsa and others, Phys. Rev. X 4, 031044), with r²SCAN+rVV10's static polarisabilities and the far atoms' potentials.", "lab_check_and_known_error": "This kind missed its lab check for levels, sites and ionisation energies, and passed it for the type of doping. The levels were measured by tunnelling in Mo and W dichalcogenides on substrates, while these sheets are free, and are themselves uncertain by 0.1 to 0.35 eV. With spin–orbit shifts added, HSE06's one-electron levels missed 21 measured depths by 0.30 eV on average (14% of the gap, against a mark of 10%), mostly by being shallower, and ordered 87% of clearly different pairs rightly. Its charge transition levels missed 12 by 0.29 eV (15%), the screened hybrid's by 0.27 (14%), and both ordered only 55% rightly. HSE06 had the measured type of doping in 24 of 26 cases, and the site, shape or spin in 10 of 14, some of them measured on thicker crystals, and two hosts' ionisation energies missed by 3% on average. Before doubtful measurements were set aside those were 25 of 29, 10 of 15 and, for three hosts, 6%. No formation energy was checked against a measurement. In r²SCAN+rVV10, and mostly in Mo and W dichalcogenides, a cell about twice as large moved formation energies and levels by 0.02 eV on average (under 1% of the mean energy or gap), though a shallow carrier's can move by 0.2. In that functional VASP repeated 49 formation energies to 0.02 eV on average (0.7% of their mean size), and 99 levels to under 0.01 eV (0.3% of the gap). In 59 cases from across this kind, a search with three times the starts found an HSE06 state that was over 0.1 eV lower (4% of a typical gap) at 10 of 195 charges, by up to 0.85 eV, though at none in a Mo or W dichalcogenide.", "definitions": "A defect counts as named while its guests stay near their sites and no other atom leaves its own by most of a bond. Other defects of the same atoms, such as swaps, weren't searched in full. Charge transition levels are thermodynamic, between the lowest shapes and spins found at each charge, and include the weakly screened energy of charging a sheet in vacuum. Of the band gaps, only the screened hybrid's and G₀W₀'s have that energy too, so a level just beyond another method's edge (a negative depth) can be inside a free sheet's gap. The screened hybrid's depths can be a few tenths of an eV too large, as its gap is mostly wider than G₀W₀'s and lacks spin–orbit coupling. A substrate or a dielectric would narrow the gap, and make donors and acceptors shallower. A carrier spreads over the cell if its mean weight on the outer half of the atoms is over 60% of that on all. A charge that is only such a carrier isn't counted, and a method that doesn't hold a charge has no value for its levels. A defect that is positive at mid-gap acts as a donor, and one that is negative as an acceptor, while a neutral one may still be a deep trap. There two charges are given where a level lies within 0.1 eV, and a neutral defect's spread carrier counts as given up. The screening length is 2π times the in-plane polarisability. One-electron levels are Kohn–Sham eigenvalues above that method's valence band, aligned by the far atoms with no charge correction. They're among the ten bands on either side of the last filled one, less those that spread over the cell. Without spin or spin–orbit coupling each holds two electrons. HSE06's solid reservoirs have r²SCAN+rVV10's cells, which are scaled to its own minimum unless they hold layers, chains or molecules. In a limit that is rich in one of the host's elements, the monolayer sets the other's, and no further compound is considered. A method in which the monolayer is unstable against its elements has no such limits. Heights count from the bent sheet, and nearest atoms are in Å from the defect's middle, with z along the normal. Moments are Hirshfeld's. A small v is a vacancy.", "notes": ["Y_Zr(+2) bends or strains the whole cell, so its energy depends on the cell's size.", "At the charge -2, r²SCAN+rVV10 didn't hold a further electron at the defect."], "host_values": {"lattice_constants_Å": {"HSE06": [3.678], "r²SCAN+rVV10": [3.678], "rev-vdW-DF2": [3.664]}, "bonds_in_HSE06_Å": {"Zr–S": [2.56]}, "band_gap_eV": {"HSE06": 2.05, "screened hybrid": 2.86, "r²SCAN+rVV10": 1.54, "rev-vdW-DF2": 1.14, "r²SCAN+rVV10 with spin–orbit coupling": 1.49, "G₀W₀ from r²SCAN, on HSE06's structure": 2.77}, "valence_band_from_the_vacuum_eV": {"HSE06": -7.11, "screened hybrid": -7.51, "r²SCAN+rVV10": -6.8, "rev-vdW-DF2": -6.59, "r²SCAN+rVV10 with spin–orbit coupling": -6.76}, "static_screening_length_in_r²SCAN+rVV10_Å": 122.3, "carriers_trapped_by_the_perfect_sheet": {"about": "In the same cells and methods, the sheet with no defect was searched for a pair of holes or of electrons that traps itself, from joined atoms and broken bonds, and in HSE06 for a single carrier, from a few distortions. A positive depth means that they are lower trapped than in the band, and a negative one that the state is metastable. No barrier to trapping was calculated, and none of this was checked against a measurement.", "states": [{"carriers": "two holes", "structure_in_HSE06": "Of the host's atoms, these have drawn together: S–S from 3.68 to 2.08 Å. Of the host's atoms, these have drawn apart: S–Zr from 2.56 to 3.67 Å (×2). The sheet bends by 0.3 Å across the cell.", "transition": "(+2/0)", "above_the_valence_band_eV": {"HSE06": -0.04, "screened hybrid": 0.24, "r²SCAN+rVV10": -0.44}}]}, "formation_energy_eV_per_formula_unit": {"HSE06": -5.29, "r²SCAN+rVV10": -5.19, "rev-vdW-DF2": -4.7}}, "formation_energy_when_neutral_eV": {"caution": "Some of these results are doubtful; see the notes after them.", "from hcp Y and hcp Zr": {"HSE06": 0.92, "r²SCAN+rVV10": 0.58, "rev-vdW-DF2": 0.37}, "on the two limits": "They are lower bounds, since a guest's own compounds with the host's elements may form first, which can raise them by several eV.", "Zr-rich, with Y from hcp Y": {"HSE06": 0.92, "r²SCAN+rVV10": 0.58, "rev-vdW-DF2": 0.37}, "S-rich, with Y from hcp Y": {"HSE06": -4.37, "r²SCAN+rVV10": -4.61, "rev-vdW-DF2": -4.33}, "notes_on_the_results": {"caution": ["A carrier spreads over the cell, so this value depends on the cell's size. In r²SCAN+rVV10 it moves by +0.20 eV from Γ to the zone's boundary."]}}, "charge_with_the_Fermi_level_at_mid_gap": {"HSE06": "-1", "screened hybrid": "-1", "r²SCAN+rVV10": "-1", "rev-vdW-DF2": "-1"}, "charges_stable_within_the_gap": {"HSE06": [1, -1], "screened hybrid": [1, -1]}, "charge_transition_levels": [{"transition": "(+2/+1)", "caution": "Some of these results are doubtful; see the notes after them.", "from_the_vacuum_eV": {"HSE06": -7.53, "screened hybrid": -7.56, "r²SCAN+rVV10": -7.49, "r²SCAN+rVV10 with spin–orbit coupling": -7.5}, "above_the_valence_band_eV": {"HSE06": -0.43, "screened hybrid": -0.05, "r²SCAN+rVV10": -0.69, "r²SCAN+rVV10 with spin–orbit coupling": -0.74}, "below_the_conduction_band_eV": {"HSE06": 2.48, "screened hybrid": 2.91, "r²SCAN+rVV10": 2.23, "r²SCAN+rVV10 with spin–orbit coupling": 2.23}, "notes_on_the_results": {"caution": ["In HSE06 and the screened hybrid the perfect sheet's own level for trapped holes is deeper than this one or within 0.2 eV of it, so in this step the defect holds them little better, if at all. At the charge +2 the carrier is lower when spread over the cell in r²SCAN+rVV10, where a higher state that holds it is counted."]}}, {"transition": "(+1/0)", "caution": "Some of these results are doubtful; see the notes after them.", "from_the_vacuum_eV": {"HSE06": -6.6, "screened hybrid": -6.82, "r²SCAN+rVV10": -7.05, "rev-vdW-DF2": -7.1, "r²SCAN+rVV10 with spin–orbit coupling": -7.09}, "above_the_valence_band_eV": {"HSE06": 0.51, "screened hybrid": 0.68, "r²SCAN+rVV10": -0.25, "rev-vdW-DF2": -0.5, "r²SCAN+rVV10 with spin–orbit coupling": -0.33}, "below_the_conduction_band_eV": {"HSE06": 1.55, "screened hybrid": 2.18, "r²SCAN+rVV10": 1.79, "rev-vdW-DF2": 1.64, "r²SCAN+rVV10 with spin–orbit coupling": 1.83}, "notes_on_the_results": {"caution": ["A carrier spreads over the cell at one of the two charges, so this value depends on the cell's size. In r²SCAN+rVV10 it moves by +0.11 eV from Γ to the zone's boundary. In HSE06 the charge 0 is never the lowest (negative U)."]}}, {"transition": "(0/-1)", "caution": "Some of these results are doubtful; see the notes after them.", "from_the_vacuum_eV": {"HSE06": -6.88, "screened hybrid": -6.89, "r²SCAN+rVV10": -6.61, "rev-vdW-DF2": -6.4, "r²SCAN+rVV10 with spin–orbit coupling": -6.57}, "above_the_valence_band_eV": {"HSE06": 0.23, "screened hybrid": 0.62, "r²SCAN+rVV10": 0.19, "rev-vdW-DF2": 0.19, "r²SCAN+rVV10 with spin–orbit coupling": 0.19}, "below_the_conduction_band_eV": {"HSE06": 1.83, "screened hybrid": 2.24, "r²SCAN+rVV10": 1.34, "rev-vdW-DF2": 0.95, "r²SCAN+rVV10 with spin–orbit coupling": 1.3}, "notes_on_the_results": {"caution": ["A carrier spreads over the cell, so this is a shallow, band-like level whose depth is mostly set by the cell's size, above all in the screened hybrid. In r²SCAN+rVV10 it moves by -0.18 eV from Γ to the zone's boundary. In HSE06 the charge 0 is never the lowest (negative U)."]}}, {"transition": "(+1/-1)", "from_the_vacuum_eV": {"HSE06": -6.74, "screened hybrid": -6.86, "r²SCAN+rVV10": -6.83, "rev-vdW-DF2": -6.75, "r²SCAN+rVV10 with spin–orbit coupling": -6.83}, "above_the_valence_band_eV": {"HSE06": 0.37, "screened hybrid": 0.65, "r²SCAN+rVV10": -0.03, "rev-vdW-DF2": -0.16, "r²SCAN+rVV10 with spin–orbit coupling": -0.07}, "below_the_conduction_band_eV": {"HSE06": 1.69, "screened hybrid": 2.21, "r²SCAN+rVV10": 1.56, "rev-vdW-DF2": 1.29, "r²SCAN+rVV10 with spin–orbit coupling": 1.56}}], "agreement_of_the_methods": "HSE06, r²SCAN+rVV10 and rev-vdW-DF2 agree on the sign of the formation energy from the elements, and span 0.55 eV, or 60% of the largest. HSE06, screened hybrid, r²SCAN+rVV10 and rev-vdW-DF2 agree on its charge at mid-gap. From the vacuum, the 3 functionals' (+2/+1) levels span 0.07 eV, or 3% of HSE06's gap. From the vacuum, the 4 functionals' (+1/0) levels span 0.50 eV, or 24% of HSE06's gap. From the vacuum, the 4 functionals' (0/-1) levels span 0.49 eV, or 24% of HSE06's gap. From the vacuum, the 4 functionals' (+1/-1) levels span 0.12 eV, or 6% of HSE06's gap.", "states": [{"charge": 2, "method": "HSE06", "net_spin_μB": 1, "structure": "One S lies 0.50 Å beyond the sheet's outer plane of atoms, with 1 S at 2.04 Å and 1 Y at 2.72 Å. One Y lies 0.67 Å along the normal and 0.14 Å sideways from a site of Zr, with 6 S at 2.60, 2.63, 2.65, 2.72, 2.77 and 2.85 Å and 6 Zr at 3.71, 3.77 (×2), 3.88 and 4.10 (×2) Å. A site of S is empty, and around it Zr–Zr is 4.29 Å, against 3.68 Å in the perfect sheet. Those two sites are 2.56 Å apart. The sheet bends by 0.5 Å across the cell.", "largest_moments_μB": ["S 0.50", "S 0.22", "S 0.07"], "Bader_charges_e": ["S -0.19", "Y +1.99"], "one_electron_levels_in_the_gap_eV": {"HSE06": ["1.33: down, empty, 84% on S, 15% on Zr"], "r²SCAN+rVV10 with spin–orbit coupling": ["0.63: empty"]}, "charge_correction_eV": 1.81, "nearest_atoms": ["S -0.12 0.43 1.49", "Y -0.92 0.35 -1.11", "S -0.67 2.31 0.95", "S -2.56 -0.74 0.84", "S -3.03 1.55 -2.04", "S -0.79 -2.11 -2.03", "S 1.29 1.47 -2.05", "Zr 3.15 0.48 -0.67", "Zr 1.01 -3.24 -0.69", "S 2.72 -3.85 1.09", "S 4.55 -0.69 1.09", "S -0.72 -3.83 1.02", "S 2.83 2.33 0.98", "Zr -4.56 0.31 -0.39", "Zr -2.65 -2.94 -0.46", "Zr -2.85 3.53 -0.47", "S 2.83 -1.81 -1.72", "Zr 1.21 3.55 -0.58"]}, {"charge": 1, "method": "HSE06", "net_spin_μB": 0, "structure": "One Y lies 0.61 Å along the normal from a site of Zr, with 6 S at 2.64 (×2), 2.69, 2.74 (×2) and 2.77 Å and 6 Zr at 3.75 (×2), 3.83 (×2) and 3.93 (×2) Å. Of the host's atoms, these have drawn together: S–S from 3.68 to 2.08 Å. Of the host's atoms, these have drawn apart: S–Zr from 2.56 to 3.65 Å and S–Zr from 2.56 to 3.66 Å. The sheet bends by 0.4 Å across the cell.", "Bader_charges_e": ["Y +1.99"], "one_electron_levels_in_the_gap_eV": {"HSE06": [], "r²SCAN+rVV10 with spin–orbit coupling": []}, "charge_correction_eV": 0.45, "nearest_atoms": ["Y 0.00 0.00 -0.95", "S 1.62 -0.26 1.23", "S 0.58 1.54 1.23", "S -1.80 -1.04 0.87", "S 0.02 -2.44 -1.95", "S -2.11 1.23 -1.97", "S 2.17 1.25 -1.93", "Zr -1.87 -3.19 -0.38", "Zr -3.70 -0.03 -0.40", "Zr 3.77 0.13 -0.31", "Zr 2.00 3.20 -0.31", "Zr -2.12 3.28 -0.52", "Zr 1.78 -3.48 -0.50"], "next_states_found": [{"higher_by_eV": {"HSE06": 0.03}, "net_spin_μB": 0, "structure": "One S lies 0.36 Å outwards and 1.09 Å sideways from a site of S, with 1 S at 2.08 Å, 1 Zr at 2.56 Å and 1 Y at 2.86 Å. From it, that site's other neighbours are 1 Zr at 4.01 Å. One Y lies 0.07 Å sideways from a site of Zr, with 6 S at 2.68 (×4), 2.71 and 2.86 Å and 6 Zr at 3.61, 3.67, 3.70, 3.73, 3.77 and 4.02 Å. Those two sites are 2.56 Å apart. Of the host's atoms, these have drawn apart: S–Zr from 2.56 to 3.37 Å. The sheet bends by 0.3 Å across the cell."}]}, {"charge": 0, "method": "HSE06", "net_spin_μB": 1, "structure": "One Y lies on a site of Zr, with 6 S at 2.70 Å and 6 Zr at 3.68 Å.", "Bader_charges_e": ["Y +2.00"], "holes_spread_over_the_cell": 1, "one_electron_levels_in_the_gap_eV": {"HSE06": [], "r²SCAN+rVV10 with spin–orbit coupling": []}, "nearest_atoms": ["Y 0.00 0.00 -0.03", "S -1.96 -1.13 1.45", "S 0.00 2.27 1.44", "S 1.96 -1.13 1.44", "S 1.97 1.14 -1.48", "S 0.00 -2.28 -1.47", "S -1.97 1.14 -1.48", "Zr 1.84 3.19 -0.01", "Zr -1.84 -3.18 0.00", "Zr -1.84 3.19 -0.01", "Zr 3.68 0.00 -0.01", "Zr -3.68 0.00 -0.01", "Zr 1.84 -3.19 -0.01"], "next_states_found": [{"higher_by_eV": {"HSE06": 1.33}, "net_spin_μB": 1, "structure": "One Y lies 0.57 Å along the normal from a site of Zr, with 6 S at 2.64 (×2), 2.69, 2.73 (×2) and 2.76 Å and 6 Zr at 3.74 (×2), 3.83 (×2) and 3.93 (×2) Å. Of the host's atoms, these have drawn together: S–S from 3.68 to 2.09 Å. Of the host's atoms, these have drawn apart: S–Zr from 2.56 to 3.67 Å (×2). The sheet bends by 0.3 Å across the cell."}]}, {"charge": -1, "method": "HSE06", "net_spin_μB": 0, "structure": "One Y lies on a site of Zr, with 6 S at 2.70 Å and 6 Zr at 3.68 Å.", "Bader_charges_e": ["Y +2.00"], "one_electron_levels_in_the_gap_eV": {"HSE06": [], "r²SCAN+rVV10 with spin–orbit coupling": []}, "charge_correction_eV": 0.44, "nearest_atoms": ["Y 0.00 0.00 0.03", "S 0.00 -2.26 -1.45", "S -1.95 1.13 -1.45", "S 1.95 1.13 -1.45", "S 1.97 -1.14 1.47", "S -1.97 -1.14 1.47", "S 0.00 2.28 1.47", "Zr -1.84 3.19 0.00", "Zr 1.84 -3.19 0.00", "Zr 1.84 3.19 0.00", "Zr 3.68 0.00 0.00", "Zr -1.84 -3.18 0.00", "Zr -3.68 0.00 0.00"]}], "lowest_neutral_shapes_of_the_search": [{"method": "r²SCAN+rVV10, roughly, in the small cell", "above_the_lowest_eV": 0.0, "net_spin_μB": 1, "structure": "One Y lies on a site of Zr, with 6 S at 2.68 (×4) and 2.69 (×2) Å and 6 Zr at 3.71 Å."}, {"method": "r²SCAN+rVV10, roughly, in the small cell", "above_the_lowest_eV": 1.54, "net_spin_μB": 1, "structure": "One Y lies 0.49 Å along the normal from a site of Zr, with 6 S at 2.63 (×2), 2.68, 2.74 (×2) and 2.77 Å and 6 Zr at 3.70 (×2), 3.79 (×2) and 3.96 (×2) Å. Of the host's atoms, these have drawn together: S–S from 3.68 to 2.09 Å. Of the host's atoms, these have drawn apart: S–Zr from 2.57 to 3.74 Å (×2)."}], "run_times": ["r²SCAN+rVV10 single point in our DFT code (36 atoms): 11 s on 4 vCPUs (AMD EPYC).", "r²SCAN+rVV10 rough relaxations of the search, up to eight in turn, in our DFT code, 16 runs (36 atoms): 36 to 708 s each on 4 vCPUs (AMD EPYC, AMD EPYC 9755).", "relaxations with a learned potential, and not DFT (36 atoms): 8 s on one shared H100.", "r²SCAN+rVV10 single point in our DFT code, 6 runs (108 atoms): 29 to 194 s each on 16 vCPUs (AMD EPYC, AMD EPYC 9755, Intel Xeon Platinum 8488C).", "r²SCAN+rVV10 relaxation in our DFT code, 9 runs (108 atoms): 46 to 574 s each on 16 vCPUs (AMD EPYC, AMD EPYC 9755, Intel Xeon 6975P-C).", "HSE06 single point in our DFT code (108 atoms): 15 s on one H200.", "HSE06 relaxation in our DFT code, 7 runs (108 atoms): 13 to 21 s each on one H100.", "HSE06 relaxation in our DFT code, 3 runs (108 atoms): 12 to 29 s each on one H200.", "HSE06 search for a lower electronic state in our DFT code, 5 runs (108 atoms): 35 to 52 s each on one H100.", "r²SCAN+rVV10 search for a lower electronic state in our DFT code, 5 runs (108 atoms): 210 to 315 s each on 16 vCPUs (AMD EPYC 9755, Intel Xeon 6975P-C).", "screened hybrid single point in our DFT code (108 atoms): 24 s on one H100.", "screened hybrid single point with a search for a lower electronic state in our DFT code, 4 runs (108 atoms): 40 to 158 s each on one H100.", "rev-vdW-DF2 single point in our DFT code (108 atoms): 21 s on 16 vCPUs (AMD EPYC).", "rev-vdW-DF2 relaxation with a search for a lower electronic state in our DFT code, 4 runs (108 atoms): 84 to 753 s each on 16 vCPUs (AMD EPYC 9755).", "r²SCAN+rVV10 spin–orbit single point in our DFT code (108 atoms): 16 s on one H200.", "r²SCAN+rVV10 spin–orbit single point with a search for a lower electronic state in our DFT code, 4 runs (108 atoms): 16 to 27 s each on one H100."]}